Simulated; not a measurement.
{"formula": "LiY2Ti2O5S2", "space_group": "Immm", "property": "Raman spectrum", "method": {"name": "harmonic modes at Γ, from force constants by displacements in r²SCAN", "program": "The DFT code, with our own scripts for the modes and their symmetries", "known_error": "In our tests on 8 metals, half of 23 measured Raman lines were met within 2.1%, but three were 13 to 15% off."}, "notes": ["Only a few kinds of bond are examined in naming a mode's motion, so it may also stretch others.", "The lines' areas aren't calculated.", "Scattering by magnons is left out.", "The k-points can move a metal's low modes far: in our tests a denser mesh raised one by half in one metal, and made a large imaginary one real in another.", "The remaining notes are on the crystal's structure and ground state.", "Without a U, r²SCAN can turn an insulating oxide or halide with moments into a metal."], "caution": "Some of these results are doubtful; see the notes after them.", "structure": {"cell": {"a": 3.839, "b": 3.929, "c": 22.213}, "sites": [["Li", "2a", 0, 0, 0], ["Y", "4j", 0.5, 0, 0.1642], ["Ti", "4j", 0.5, 0, 0.415], ["O", "2d", 0.5, 0, 0.5], ["O", "4i", 0, 0, 0.0925], ["O", "4i", 0, 0, 0.3978], ["S", "4j", 0.5, 0, 0.2957]], "relaxed_in": "r²SCAN", "starting_structure": "a measured one from the Crystallography Open Database"}, "values": {"lines_allowed_by_symmetry": 15, "strongest_line_cm-1": null, "strongest_line_percent_of_area": null, "strongest_line_efficiency_1e-9_per_cm_per_sr": null, "total_efficiency_1e-9_per_cm_per_sr": null, "lines": [{"frequency_cm-1": 70, "symmetry": "B2g", "kinetic_energy_and_motion": "Y 52%, Ti 25%, O 15%"}, {"frequency_cm-1": 91, "symmetry": "B3g", "kinetic_energy_and_motion": "Y 68%"}, {"frequency_cm-1": 142, "symmetry": "Ag", "kinetic_energy_and_motion": "Y 83%"}, {"frequency_cm-1": 169, "symmetry": "B2g", "kinetic_energy_and_motion": "Ti 41%, Y 37%, O 19%"}, {"frequency_cm-1": 214, "symmetry": "B3g", "kinetic_energy_and_motion": "Ti 48%, O 25%, Y 19%"}, {"frequency_cm-1": 231, "symmetry": "B3g", "kinetic_energy_and_motion": "S 86%"}, {"frequency_cm-1": 237, "symmetry": "B2g", "kinetic_energy_and_motion": "S 88%"}, {"frequency_cm-1": 292, "symmetry": "Ag", "kinetic_energy_and_motion": "Ti 31%, O 30%, S 28%"}, {"frequency_cm-1": 309, "symmetry": "Ag", "kinetic_energy_and_motion": "O 68%, S 29%"}, {"frequency_cm-1": 338, "symmetry": "B2g", "kinetic_energy_and_motion": "O 71%, Ti 29%"}, {"frequency_cm-1": 340, "symmetry": "Ag", "kinetic_energy_and_motion": "S 37%, O 35%, Ti 28%"}, {"frequency_cm-1": 343, "symmetry": "B3g", "kinetic_energy_and_motion": "O 68%, Ti 31%"}, {"frequency_cm-1": 529, "symmetry": "Ag", "kinetic_energy_and_motion": "O 58%, Ti 39%"}, {"frequency_cm-1": 531, "symmetry": "B2g", "kinetic_energy_and_motion": "O 95%; stretches Ti–O"}, {"frequency_cm-1": 573, "symmetry": "B3g", "kinetic_energy_and_motion": "O 93%; stretches Ti–O"}], "optical_modes_by_where_symmetry_allows_them": {"Raman": "5Ag + 5B2g + 5B3g", "infrared": "6B1u + 6B2u + 6B3u"}}, "ground_state": {"method": "r²SCAN", "program": "dft", "energy_above_hull_meV_per_atom": 46, "magnetic_order": "ferromagnetic", "kind_of_order_is_decided_in_this_method": false}, "notes_on_the_results": {"notes": ["In r²SCAN the crystal has no gap, so any laser would be in resonance.", "A separate calculation of its harmonic spectrum, by frozen waves, found no imaginary mode at its own wavevectors.", "The remaining notes are on the crystal's structure and ground state.", "The magnetic order is undecided, since the lowest states are too close to rank with confidence. DFT often gives a metal weak moments that the real one lacks, so this one's may not be real.", "The ground state's Fermi level lies about 0.8 eV above a gap of about 1.4 eV, with 1 electron between them for every 12 atoms."]}, "run_times": {"this_property": ["r²SCAN finite-difference Γ-point phonons with their ground state (12 atoms, 640 k-points, spin-polarised): 25 min on 16 vCPUs (Intel Xeon)."]}}